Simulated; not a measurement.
{"formula": "Ca2MnNb2O8", "space_group": "C2/c", "property": "effective masses", "method": {"name": "r²SCAN+U without spin–orbit coupling or phonons, as the bare bands' conductivity masses, averaged over each edge's carriers at 300 K", "program": "The DFT code and BoltzTraP2 26.3.1"}, "notes": ["A carrier's mass is the harmonic mean over directions.", "The distance to the next band is the least at one k-point, among the states within 0.1 eV of the edge.", "The masses are averaged over magnetic domains.", "The moments are held in their order, which a real crystal may have lost at 300 K. Another order, even of nearly the same energy, can halve or double a heavy mass.", "Values are capped at 50 mₑ. A heavier mass is only rough, and the interpolation's noise can make it far too light.", "These masses can depend strongly on the U, and with the same U two codes differed by a quarter in one of our tests. Real carriers in such a crystal may hop as small polarons, which are left out.", "The remaining notes are on the crystal's structure and ground state.", "In our tests on oxides of divalent Mn or Ni, the gap in r²SCAN with a U was mostly too narrow, by up to 1.8 eV.", "r²SCAN+U can choose the wrong magnetic order, or give one to a crystal that really has none."], "caution": "Some of these results are doubtful; see the notes after them.", "structure": {"cell": {"a": 19.029, "b": 6.287, "c": 5.468, "beta": 91.53}, "sites": [["Ca", "8f", 0.2093, 0.1846, 0.2439], ["Mn", "4e", 0, 0.146, 0.25], ["Nb", "8f", 0.1132, 0.3475, 0.7571], ["O", "8f", 0.0581, 0.1506, 0.5905], ["O", "8f", 0.0721, 0.3757, 0.0889], ["O", "8f", 0.1842, 0.4406, 0.51], ["O", "8f", 0.1843, 0.1481, 0.8453]], "relaxed_in": "r²SCAN+U (U = 1.7 eV on Mn)", "starting_structure": "a calculated one from the Materials Project"}, "values": {"electron_mass_mₑ": 9.0, "electron_masses_by_direction_mₑ": {"at 10° from c": 4.0, "at 10° from the normal to the bc plane": 14, "along b": "over 50"}, "electron_density_of_states_mass_mₑ": 9.7, "effective_density_of_conduction_states_at_300_K_per_cm3": 7.6e+20, "distance_to_the_next_conduction_band_of_its_spin_eV": 0.0, "hole_mass_mₑ": 11, "hole_masses_by_direction_mₑ": {"normal to the ab plane": 4.0, "along a": "over 50", "along b": "over 50"}, "hole_density_of_states_mass_mₑ": 12, "effective_density_of_valence_states_at_300_K_per_cm3": 1e+21, "distance_to_the_next_valence_band_of_its_spin_eV": 0.0}, "ground_state": {"method": "r²SCAN+U", "program": "dft", "energy_above_hull_meV_per_atom": 70, "magnetic_order": "antiferromagnetic"}, "notes_on_the_results": {"notes": ["Electrons: 3.99 mₑ at 10° from c, 14.5 at 10° from the normal to the bc plane and 65 along b, with a harmonic mean of 8.96. Their density-of-states mass, with all bands and valleys, is 9.72 mₑ. At the edge's own wavevector, the next band of its spin lies 0.10 eV higher. Among the states within 0.1 eV of the edge, that vertical distance falls to zero.", "Holes: 4.02 mₑ normal to the ab plane, 70 along a and 430 along b, with a harmonic mean of 11.3. Their density-of-states mass, with all bands and valleys, is 12.0 mₑ. At the edge's own wavevector, the next band of its spin lies 0.01 eV lower. Among the states within 0.1 eV of the edge, that vertical distance falls to zero.", "The magnetic cell is twice as large as the crystal's primitive cell. That folds the bands, so the next band can be the same one, brought from another wavevector."], "on_the_method": {"known_error": "We have no test on magnets or on bands as narrow as its electrons' and holes', whose masses depend strongly on the functional and the U, and whose real carriers often hop as small polarons."}}, "run_times": {"this_property": ["r²SCAN+U single point with band energies, 9 runs (52 atoms, 60 k-points, spin-polarised): from 44 s (bands at 2 k-points) to 4.9 min (bands at 160 k-points) on 16 vCPUs (AMD EPYC), summing to 31 min.", "BoltzTraP2, band interpolation and Boltzmann transport (52 atoms, 24 bands, 477 irreducible k-points): 10 s on 4 vCPUs (AMD EPYC).", "Together these used 8.3 vCPU-hours."]}}